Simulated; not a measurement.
{"formula": "NiCoTe2", "space_group": "Ibam", "property": "plasma frequency and Fermi velocity", "method": {"name": "r²SCAN+rVV10", "program": "The DFT code and BoltzTraP2 26.3.1", "known_error": "In our tests on 28 metals, its plasma frequencies missed the measured ones by 13% in the median and were mostly too high, most of all in the magnets Fe and FeSn, at 1.7 and 2.6 times the measured."}, "notes": ["BoltzTraP2 interpolated the bands from 760 irreducible k-points. The sums over the Fermi surface are at 300 K, without spin–orbit coupling. The plasma frequency is Drude's, unscreened. All electrons are taken to have one mean free path λ, which isn't calculated. Correlations that make electrons heavier are left out.", "These are the figures of the magnetic order that is given, and can change much with that order.", "The remaining notes are on the crystal's structure and ground state.", "r²SCAN+rVV10 can give a metal moments that are too large, or that the real one lacks, and can choose the wrong order.", "r²SCAN puts the magnetic metals Cr, Fe and Co too low in energy beside many of their compounds, so this crystal's energy above the hull may be too high."], "caution": "The crystal's structure or ground state is in some doubt; see the notes after the results.", "values": {"plasma_frequency_eV": 2.6, "rms_fermi_velocity_1e5_m_per_s": 3.38, "resistivity_times_mean_free_path_1e-16_ohm_m2": 26.4, "lowest_plasma_frequency_eV": 1.59, "highest_plasma_frequency_eV": 3.1, "resistivity_times_mean_free_path_along_best_axis_1e-16_ohm_m2": 19.3, "resistivity_times_mean_free_path_along_worst_axis_1e-16_ohm_m2": 60.5}, "structure": {"cell": {"a": 5.351, "b": 12.343, "c": 5.203}, "sites": [["Ni", "4a", 0, 0, 0.25], ["Co", "4b", 0.5, 0, 0.25], ["Te", "8j", 0.2521, 0.3633, 0]], "relaxed_in": "r²SCAN+rVV10", "starting_structure": "a calculated one from the Alexandria database"}, "ground_state": {"method": "r²SCAN+rVV10", "program": "dft", "energy_above_hull_meV_per_atom": 113, "magnetic_order": "antiferromagnetic"}, "notes_on_the_results": {"notes": ["The plasma frequency is 3.10 eV along a, 2.84 along c and 1.59 along b, with a root mean square of 2.60. On their own k-mesh, these sums have 0.49 states per eV and atom at the Fermi level.", "The resistivity times λ is 19.3 × 10⁻¹⁶ Ω m² along a, 22.1 along c and 60.5 along b, with a harmonic mean of 26.4.", "The remaining notes are on the crystal's structure and ground state.", "Another structure of this formula, one from the Materials Project in space group P-3m1, lies 10 meV per atom below the crystal.", "Against the structure on which the magnetic orders were first compared, the lowest one's relaxation strains the crystal by up to 3.0%."]}, "run_times": {"this_property": ["r²SCAN+rVV10 single point with band energies, 8 runs (16 atoms, 294 k-points, spin-polarised): from 39 s (bands at 48 k-points) to 2.8 min (bands at 320 k-points) on 16 vCPUs, summing to 11 min.", "BoltzTraP2, band interpolation and Boltzmann transport, 4 runs (16 atoms): from 3 s (16 bands, 48 irreducible k-points) to 6 s (20 bands, 760 irreducible k-points) on 4 vCPUs (AMD EPYC), summing to 15 s.", "Together these used 3.0 vCPU-hours."]}}